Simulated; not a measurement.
{"formula": "CaAlTeO6", "space_group": "P-31c", "property": "electric field gradients and quadrupole couplings", "method": {"name": "r²SCAN", "program": "dft", "known_error": "In our tests on 74 crystals, none a known magnet or with a U, 83 quadrupole couplings lay typically 10% from the measured ones, but small ones can be far off, and in four salts with nearly degenerate d orbitals Fe's Mössbauer splittings were mostly 1.6 to 3 times too large."}, "notes": ["The gradients are for atoms at rest. Vzz is the tensor's principal value of largest size. A coupling is the size of eQVzz/h, for the isotope's tabulated quadrupole moment Q (Stone, IAEA, INDC(NDS)-0833, 2021).", "Spin–orbit coupling is left out, which can move the gradients at and beside Te. In our tests it moved some heavy elements' by next to nothing, and Bi's in Bi₂Se₃ by over half.", "The gradients are those of the magnetic state, whose order, uneven filling of the orbitals or slight distortion can give a site a gradient or an asymmetry that the structure's symmetry forbids. Where it makes a site's atoms differ, the largest is given. An NQR line leaves out the hyperfine field of that order, which would split it.", "The remaining notes are on the crystal's structure and ground state.", "Without a U, r²SCAN can turn an insulating oxide or halide with moments into a metal.", "r²SCAN can give a metal moments that are too large, or that the real one lacks, and can choose the wrong order."], "caution": "Some of these results are doubtful; see the notes after them.", "values": {"sites": {"Ca": {"Vzz_1e21_V_per_m2": -1.39, "asymmetry": 0.0, "isotope": "43Ca", "quadrupole_coupling_size_MHz": 1.37, "highest_NQR_line_MHz": 0.295}, "Al": {"Vzz_1e21_V_per_m2": 0.69, "asymmetry": 0.0, "Vzz_axis": "along c", "isotope": "27Al", "quadrupole_coupling_size_MHz": 2.44, "highest_NQR_line_MHz": 0.733}, "Te": {"Vzz_1e21_V_per_m2": 3.39, "asymmetry": 0.0}, "O": {"Vzz_1e21_V_per_m2": 8.35, "asymmetry": 0.44, "isotope": "17O", "quadrupole_coupling_size_MHz": 5.17, "highest_NQR_line_MHz": 1.5}}}, "structure": {"cell": {"a": 5.073, "c": 9.941}, "sites": [["Ca", "2b", 0, 0, 0], ["Al", "2c", "1/3", "2/3", 0.25], ["Te", "2d", "2/3", "1/3", 0.25], ["O", "12i", 0.002, 0.369, 0.1454]], "relaxed_in": "r²SCAN", "starting_structure": "a calculated one from the Alexandria database"}, "ground_state": {"method": "r²SCAN", "program": "dft", "energy_above_hull_meV_per_atom": 138, "magnetic_order": "ferromagnetic"}, "notes_on_the_results": {"notes": ["By Löwdin's projections, Al's p orbital along the axis of Vzz holds 0.42 electrons, and the two across it 0.43 each on average. These counts move charge from anions to cations, so they compare only between sites with like neighbours, and to about 0.03 electron. In our tests an imbalance of under 0.2 electron followed the gradient poorly.", "At Ca, Te and O, a coarser mesh of k-points may change the gradient by up to a quarter, or by 0.04 × 10²¹ V/m² where it is small."]}, "run_times": {"this_property": ["r²SCAN single point with electric field gradients, 2 runs (18 atoms, spin-polarised): 26 s (500 k-points) and 43 s (1,183 k-points) on 16 vCPUs (AMD EPYC).", "r²SCAN single point (18 atoms, 500 k-points, spin-polarised): 33 s on 16 vCPUs (AMD EPYC).", "Together these used 27 vCPU-minutes."]}}